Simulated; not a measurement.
{"material": "PbTiO₃/AgTaO₃ on AgTaO₃(001)", "family": "junctions of perovskite oxides", "design": {"substrate": "AgTaO3", "face": "001", "first": "PbTiO3", "second": "AgTaO3"}, "junction": "PbTiO₃/AgTaO₃ on AgTaO₃(001)", "structure": "perovskite", "substrate": "AgTaO₃", "face": "(001)", "method": {"program": "dft", "version": "0.2.0 for most permittivities and relaxations of superlattices", "settings": "PAW at 520 eV. Each layer is relaxed in r²SCAN as a strained bulk crystal. Its band edges are those of a dielectric-dependent hybrid, which is PBE0 with its share of exact exchange set once to the inverse of the layer's electronic permittivity in r²SCAN. r²SCAN adds the shifts from a finer k-mesh and from spin–orbit coupling. The potentials at the atoms of an r²SCAN superlattice line up the two layers, whose middles are held while the interfaces relax, and the barriers are the mean of its two interfaces'."}, "check_against_measurements": {"summary": "The barrier for holes was compared with five measured junctions (Schafranek et al., 2011; Treske et al., 2015; Baniecki et al., 2017; Kim et al., 2019; Hoffmann et al., 2026), which are too few for a verdict. Two of the five are photoemission values that their authors think 0.3 and 0.4 eV too small, and two more junctions were left out since laboratories disagree. Its mean error was 0.58 eV in a value, more than the measured values' mean size of 0.34 eV, and 0.43 eV in a change between two junctions, which beats predicting no change (0.73 eV) only through one of the five. Two barriers calculated as 1.1 eV were measured as 0.16 and 0.30 eV, and one calculated as −0.54 eV as 0.15 eV. HSE06, which hadn't been chosen beforehand, did better on the same five, with 0.37 eV in a value and 0.16 eV in a change. The barrier for electrons did worse than predicting no change, with a mean error of 1.2 eV on six junctions, whose values were derived from valence offsets and gaps, or from tunnelling fits that their authors call underestimates (Kim et al., 2017 and 2019; Cho et al., 2021). Alloys and the gaps are unchecked.", "properties": {"barrier for holes": {"bar": "missed, with too few cases, an error in a change of 0.43 eV, against a bar of 0.35 and 0.73 for predicting no change, and an error in a value of 0.58 eV, against a bar of 0.17", "least_change_taken_as_resolved": "0.75 eV"}}, "failed": {"barrier for electrons": "an error in a change of 0.83 eV, against a bar of 0.13 and 0.27 for predicting no change"}}, "warnings": "An alloy is one small ordered cell, the interfaces are undoped, and the atoms don't vibrate. Whether a layer could be grown, or would relax its strain, separate or take another structure, is untested. Each bulk layer keeps a centre of inversion, so a ferroelectric is calculated unpolarised. The superlattice's free planes can polarise. In five junctions with a titanate, barring their moves in the plane changed the r²SCAN line-up by up to 0.05 eV. Relaxed in the DFT code's r²SCAN, eleven alloys' lattice constants lay from 0.1% below to 0.8% above the interpolated ones, so an alloy's strains can be out by that much. Two B cations in equal amounts are in rock-salt order, whose gap may be far from a random alloy's. The layers share an AO plane at one interface and a BO₂ plane at the other, and the barriers are the mean of the two. Those planes leave no charge even where the cations' valences differ, so any electron gas is left out.", "definitions": "The barrier for electrons is the second layer's conduction edge less the first's, and that for holes is the first's valence edge less the second's. Of the four methods, the last is the result, and the only one that the check against measurements speaks of. The substrate only sets the lattice in the plane. Strain is positive under tension, against a lattice that in an alloy is interpolated linearly between calculated ones.", "barriers_from_the_first_layer_into_the_second_eV": {"r²SCAN": {"electrons": 0.248, "holes": 0.2}, "HSE06": {"electrons": 0.12, "holes": 0.625}, "dielectric-dependent hybrid": {"electrons": 0.295, "holes": 0.64}, "that hybrid with spin–orbit coupling": {"electrons": 0.318, "holes": 0.545}}, "calculated_alignment": "straddling (type I)", "layers": [{"material": "PbTiO₃", "is_an_ordered_model_of_an_alloy": false, "strains_along_the_cell_vectors_in_the_plane_percent": [-0.18, -0.18], "principal_strains_in_the_plane_percent": [-0.18, -0.18], "strain_along_the_growth_percent": 0.11, "mean_bonds_A": {"Ti–O": 1.968}, "mean_B_O_B_angles_degrees": {"in the plane": 175.3, "across the plane": 173.4}, "electronic_permittivity_r2scan": 7.58, "share_of_exact_exchange": 0.132, "orbitals_of_the_edges_r2scan": {"valence": {"O 2p": 0.734, "Pb 6s": 0.265}, "conduction": {"Ti 3d": 0.999}}, "gap_eV": {"r²SCAN": 1.865, "HSE06": 2.676, "dielectric-dependent hybrid": 2.496, "that hybrid with spin–orbit coupling": 2.461}, "structure_before_relaxing_A": {"symbols": ["O", "O", "O", "O", "O", "O", "O", "O", "O", "O", "O", "O", "Ti", "Ti", "Ti", "Ti", "Pb", "Pb", "Pb", "Pb"], "cell": [[5.554, 0.0, 0.0], [0.0, 5.554, 0.0], [0.0, 0.0, 7.877498]], "positions": [[1.24965, 1.52735, -0.19693], [4.02665, 1.24965, 0.19693], [1.52735, 4.30435, -0.19693], [4.30435, 4.02665, 0.19693], [0.277711, 0.0, 1.969374], [2.499289, 2.777, 1.969374], [1.24965, 1.52735, 4.135678], [4.02665, 1.24965, 3.741819], [1.52735, 4.30435, 4.135678], [4.30435, 4.02665, 3.741819], [-0.277711, 0.0, 5.908123], [3.054711, 2.777, 5.908123], [0.0, 0.0, 0.0], [2.777, 2.777, 0.0], [0.0, 0.0, 3.938749], [2.777, 2.777, 3.938749], [2.777, 0.0, 1.969374], [0.0, 2.777, 1.969374], [2.777, 0.0, 5.908123], [0.0, 2.777, 5.908123]]}, "structure_after_relaxing_A": {"symbols": ["O", "O", "O", "O", "O", "O", "O", "O", "O", "O", "O", "O", "Ti", "Ti", "Ti", "Ti", "Pb", "Pb", "Pb", "Pb"], "cell": [[5.554, 0.0, 0.0], [0.0, 5.554, 0.0], [0.0, 0.0, 7.877263]], "positions": [[1.386717, 1.390299, 7.795874], [4.163717, 1.386701, 0.081389], [1.390283, 4.167299, 7.795874], [4.167283, 4.163701, 0.081389], [0.11301, -0.000586, 1.969316], [2.66399, 2.776414, 1.969316], [1.386717, 1.390299, 4.02002], [4.163717, 1.386701, 3.857242], [1.390283, 4.167299, 4.02002], [4.167283, 4.163701, 3.857242], [5.44099, 0.000586, 5.907947], [2.89001, 2.777586, 5.907947], [0.0, -0.0, 0.0], [2.777, 2.777, 0.0], [0.0, -0.0, 3.938631], [2.777, 2.777, 3.938631], [2.778951, -0.001092, 1.969316], [-0.001951, 2.775908, 1.969316], [2.775049, 0.001092, 5.907947], [0.001951, 2.778092, 5.907947]]}}, {"material": "AgTaO₃", "is_an_ordered_model_of_an_alloy": false, "strains_along_the_cell_vectors_in_the_plane_percent": [0.0, 0.0], "principal_strains_in_the_plane_percent": [0.0, 0.0], "strain_along_the_growth_percent": 0.07, "mean_bonds_A": {"Ta–O": 1.99}, "mean_B_O_B_angles_degrees": {"in the plane": 161.3, "across the plane": 162.3}, "electronic_permittivity_r2scan": 5.93, "share_of_exact_exchange": 0.169, "orbitals_of_the_edges_r2scan": {"valence": {"O 2p": 0.436, "Ag 4d": 0.559}, "conduction": {"Ta 5d": 1.0}}, "gap_eV": {"r²SCAN": 2.314, "HSE06": 3.42, "dielectric-dependent hybrid": 3.431, "that hybrid with spin–orbit coupling": 3.324}, "structure_before_relaxing_A": {"symbols": ["O", "O", "O", "O", "O", "O", "O", "O", "O", "O", "O", "O", "Ta", "Ta", "Ta", "Ta", "Ag", "Ag", "Ag", "Ag"], "cell": [[5.554, 0.0, 0.0], [0.0, 5.554, 0.0], [0.0, 0.0, 7.854]], "positions": [[1.24965, 1.52735, -0.196364], [4.02665, 1.24965, 0.196364], [1.52735, 4.30435, -0.196364], [4.30435, 4.02665, 0.196364], [0.277681, 0.0, 1.9635], [2.499319, 2.777, 1.9635], [1.52735, 1.24965, 4.123364], [4.30435, 1.52735, 3.730636], [1.24965, 4.02665, 4.123364], [4.02665, 4.30435, 3.730636], [-0.277681, 0.0, 5.8905], [3.054681, 2.777, 5.8905], [0.0, 0.0, 0.0], [2.777, 2.777, 0.0], [0.0, 0.0, 3.927], [2.777, 2.777, 3.927], [2.777, 0.0, 1.9635], [0.0, 2.777, 1.9635], [2.777, 0.0, 5.8905], [0.0, 2.777, 5.8905]]}, "structure_after_relaxing_A": {"symbols": ["O", "O", "O", "O", "O", "O", "O", "O", "O", "O", "O", "O", "Ta", "Ta", "Ta", "Ta", "Ag", "Ag", "Ag", "Ag"], "cell": [[5.554, 0.0, 0.0], [0.0, 5.554, 0.0], [0.0, 0.131086, 7.859649]], "positions": [[1.218605, 1.688135, 7.64296], [3.995605, 1.219952, 0.21669], [1.558395, 4.465135, 7.64296], [4.335395, 3.996952, 0.21669], [0.306145, 0.032772, 1.964912], [2.470855, 2.809772, 1.964912], [1.558395, 1.285495, 4.146514], [4.335395, 1.622592, 3.713135], [1.218605, 4.062495, 4.146514], [3.995605, 4.399592, 3.713135], [5.247855, 0.098315, 5.894737], [3.083145, 2.875315, 5.894737], [0.0, -0.0, 0.0], [2.777, 2.777, -0.0], [0.0, 0.065543, 3.929825], [2.777, 2.842543, 3.929825], [2.769594, 0.032772, 1.964912], [0.007406, 2.809772, 1.964912], [2.784406, 0.098315, 5.894737], [-0.007406, 2.875315, 5.894737]]}}], "superlattice": {"thicknesses_A": {"AgTaO₃": 21.6, "PbTiO₃": 25.6}, "atoms_held": [1, 3, 6, 8, 11, 14, 17, 20, 23, 26, 29, 31, 34, 36, 39, 42, 45, 48, 51, 53, 56, 59, 63, 66, 70, 73, 76, 79, 82, 85, 89, 92, 95, 98, 102, 105, 108, 111, 115, 118], "structure_before_relaxing_A": {"symbols": ["O", "O", "O", "O", "O", "O", "O", "O", "O", "O", "O", "O", "O", "O", "O", "O", "O", "O", "O", "O", "O", "O", "O", "O", "O", "O", "O", "O", "O", "O", "O", "O", "O", "Ta", "Ta", "Ta", "Ta", "Ta", "Ta", "Ta", "Ta", "Ta", "Ta", "Ta", "Ag", "Ag", "Ag", "Ag", "Ag", "Ag", "Ag", "Ag", "Ag", "Ag", "Ag", "O", "O", "O", "O", "O", "O", "O", "O", "O", "O", "O", "O", "O", "O", "O", "O", "O", "O", "O", "O", "O", "O", "O", "O", "O", "O", "O", "O", "O", "O", "O", "O", "O", "O", "O", "O", "O", "O", "O", "Ti", "Ti", "Ti", "Ti", "Ti", "Ti", "Ti", "Ti", "Ti", "Ti", "Ti", "Ti", "Ti", "Pb", "Pb", "Pb", "Pb", "Pb", "Pb", "Pb", "Pb", "Pb", "Pb", "Pb", "Pb", "Pb"], "cell": [[5.554, 0.0, 0.0], [0.0, 5.554, 0.0], [0.0, 0.360487, 47.21514]], "positions": [[1.218605, 1.917535, 46.99845], [1.218605, 1.688135, 7.64296], [1.218605, 1.819221, 15.502609], [3.995605, 1.351038, 8.076339], [3.995605, 1.482124, 15.935988], [1.558395, 4.694535, 46.99845], [1.558395, 4.465135, 7.64296], [1.558395, 4.596221, 15.502609], [4.335395, 4.128038, 8.076339], [4.335395, 4.259124, 15.935988], [0.306145, 0.032772, 1.964912], [0.306145, 0.163858, 9.824561], [0.306145, 0.294944, 17.68421], [2.470855, 2.809772, 1.964912], [2.470855, 2.940858, 9.824561], [2.470855, 3.071944, 17.68421], [1.558395, 1.285495, 4.146514], [1.558395, 1.416581, 12.006163], [1.558395, 1.547667, 19.865812], [4.335395, 1.622592, 3.713135], [4.335395, 1.753678, 11.572784], [4.335395, 1.884764, 19.432433], [1.218605, 4.062495, 4.146514], [1.218605, 4.193581, 12.006163], [1.218605, 4.324667, 19.865812], [3.995605, 4.399592, 3.713135], [3.995605, 4.530678, 11.572784], [3.995605, 4.661764, 19.432433], [5.247855, 0.098315, 5.894737], [5.247855, 0.229401, 13.754386], [3.083145, 2.875315, 5.894737], [3.083145, 3.006401, 13.754386], [3.083145, 3.137487, 21.614035], [0.0, -0.0, -0.0], [0.0, 0.131086, 7.859649], [0.0, 0.262172, 15.719298], [2.777, 2.908086, 7.859649], [2.777, 3.039172, 15.719298], [0.0, 0.065543, 3.929825], [0.0, 0.196629, 11.789474], [0.0, 0.327715, 19.649123], [2.777, 2.842543, 3.929825], [2.777, 2.973629, 11.789474], [2.777, 3.104715, 19.649123], [2.769594, 0.032772, 1.964912], [2.769594, 0.163858, 9.824561], [2.769594, 0.294944, 17.68421], [0.007406, 2.809772, 1.964912], [0.007406, 2.940858, 9.824561], [0.007406, 3.071944, 17.68421], [2.784406, 0.098315, 5.894737], [2.784406, 0.229401, 13.754386], [5.546594, 2.875315, 5.894737], [5.546594, 3.006401, 13.754386], [5.546594, 3.137487, 21.614035], [1.386717, 1.750786, 23.501962], [1.386717, 1.750786, 31.379225], [1.386717, 1.750786, 39.256488], [4.163717, 1.747188, 23.66474], [4.163717, 1.747188, 31.542003], [4.163717, 1.747188, 39.419266], [4.163717, 1.386701, 0.081389], [1.390283, 4.527786, 23.501962], [1.390283, 4.527786, 31.379225], [1.390283, 4.527786, 39.256488], [4.167283, 4.524188, 23.66474], [4.167283, 4.524188, 31.542003], [4.167283, 4.524188, 39.419266], [4.167283, 4.163701, 0.081389], [0.11301, 0.3599, 25.552667], [0.11301, 0.3599, 33.42993], [0.11301, 0.3599, 41.307193], [2.66399, 3.1369, 25.552667], [2.66399, 3.1369, 33.42993], [2.66399, 3.1369, 41.307193], [1.386717, 1.750785, 27.603371], [1.386717, 1.750785, 35.480634], [1.386717, 1.750785, 43.357897], [4.163717, 1.747188, 27.440593], [4.163717, 1.747188, 35.317856], [4.163717, 1.747188, 43.195119], [1.390283, 4.527786, 27.603371], [1.390283, 4.527786, 35.480634], [1.390283, 4.527786, 43.357897], [4.167283, 4.524188, 27.440593], [4.167283, 4.524188, 35.317856], [4.167283, 4.524188, 43.195119], [5.44099, 0.361073, 21.614035], [5.44099, 0.361073, 29.491298], [5.44099, 0.361073, 37.368561], [5.44099, 0.361073, 45.245824], [2.89001, 3.138073, 29.491298], [2.89001, 3.138073, 37.368561], [2.89001, 3.138073, 45.245824], [0.0, 0.360487, 23.583351], [0.0, 0.360487, 31.460614], [0.0, 0.360487, 39.337877], [2.777, 3.137486, 23.583351], [2.777, 3.137487, 31.460614], [2.777, 3.137486, 39.337877], [2.777, 2.777, 0.0], [0.0, 0.360487, 27.521982], [0.0, 0.360487, 35.399245], [0.0, 0.360487, 43.276508], [2.777, 3.137486, 27.521982], [2.777, 3.137486, 35.399245], [2.777, 3.137487, 43.276508], [2.778951, 0.359395, 25.552667], [2.778951, 0.359395, 33.42993], [2.778951, 0.359395, 41.307193], [5.552049, 3.136394, 25.552667], [5.552049, 3.136394, 33.42993], [5.552049, 3.136394, 41.307193], [2.775049, 0.361579, 21.614035], [2.775049, 0.361579, 29.491298], [2.775049, 0.361579, 37.368561], [2.775049, 0.361579, 45.245824], [0.001951, 3.138578, 29.491298], [0.001951, 3.138578, 37.368561], [0.001951, 3.138578, 45.245824]]}, "structure_after_relaxing_A": {"symbols": ["O", "O", "O", "O", "O", "O", "O", "O", "O", "O", "O", "O", "O", "O", "O", "O", "O", "O", "O", "O", "O", "O", "O", "O", "O", "O", "O", "O", "O", "O", "O", "O", "O", "Ta", "Ta", "Ta", "Ta", "Ta", "Ta", "Ta", "Ta", "Ta", "Ta", "Ta", "Ag", "Ag", "Ag", "Ag", "Ag", "Ag", "Ag", "Ag", "Ag", "Ag", "Ag", "O", "O", "O", "O", "O", "O", "O", "O", "O", "O", "O", "O", "O", "O", "O", "O", "O", "O", "O", "O", "O", "O", "O", "O", "O", "O", "O", "O", "O", "O", "O", "O", "O", "O", "O", "O", "O", "O", "O", "Ti", "Ti", "Ti", "Ti", "Ti", "Ti", "Ti", "Ti", "Ti", "Ti", "Ti", "Ti", "Ti", "Pb", "Pb", "Pb", "Pb", "Pb", "Pb", "Pb", "Pb", "Pb", "Pb", "Pb", "Pb", "Pb"], "cell": [[5.554, 0.0, 0.0], [0.0, 5.554, 0.0], [0.0, 0.360487, 47.21514]], "positions": [[1.484037, 1.720274, 47.043794], [1.218605, 1.688135, 7.64296], [1.203051, 1.834921, 15.531944], [3.995605, 1.351038, 8.076339], [3.98497, 1.465934, 15.938772], [1.313019, 4.484442, 47.046539], [1.558395, 4.465135, 7.64296], [1.571797, 4.603353, 15.483082], [4.335395, 4.128038, 8.076339], [4.347891, 4.2466, 15.905572], [0.289687, 0.025502, 1.996953], [0.306145, 0.163858, 9.824561], [0.277619, 0.238345, 17.673954], [2.506833, 2.770109, 1.97419], [2.470855, 2.940858, 9.824561], [2.500226, 3.137524, 17.673552], [1.574774, 1.274649, 4.15653], [1.558395, 1.416581, 12.006163], [1.603441, 1.513978, 19.736468], [4.356768, 1.641754, 3.731904], [4.335395, 1.753678, 11.572784], [4.344591, 1.892674, 19.441559], [1.203142, 4.051949, 4.138022], [1.218605, 4.193581, 12.006163], [1.20596, 4.310396, 19.883564], [3.984512, 4.421678, 3.71617], [3.995605, 4.530678, 11.572784], [3.981599, 4.685452, 19.525492], [5.236929, 0.087746, 5.905403], [5.247855, 0.229401, 13.754386], [3.08201, 2.876298, 5.897392], [3.083145, 3.006401, 13.754386], [2.986304, 3.006822, 21.60174], [-0.002258, -0.049577, 0.079666], [0.0, 0.131086, 7.859649], [0.038137, 0.23105, 15.707831], [2.777, 2.908086, 7.859649], [2.80945, 3.006622, 15.720355], [0.012307, 0.126879, 3.968387], [0.0, 0.196629, 11.789474], [-0.011739, 0.369403, 19.636264], [2.779487, 2.904831, 3.920241], [2.777, 2.973629, 11.789474], [2.742095, 3.14694, 19.648163], [2.797904, 0.080187, 1.925454], [2.769594, 0.163858, 9.824561], [2.780965, 0.280741, 17.666574], [-0.003329, 2.842557, 1.920378], [0.007406, 2.940858, 9.824561], [0.008465, 3.073181, 17.686909], [2.779571, 0.111353, 5.902755], [2.784406, 0.229401, 13.754386], [5.542309, 2.887566, 5.899192], [5.546594, 3.006401, 13.754386], [5.524018, 3.16766, 21.76822], [1.444328, 1.62937, 23.537319], [1.386717, 1.750786, 31.379225], [1.37347, 1.81698, 39.255546], [4.16084, 1.684313, 23.715564], [4.163717, 1.747188, 31.542003], [4.182737, 1.812115, 39.405105], [4.290443, 1.578137, 0.120442], [1.349514, 4.419656, 23.46561], [1.390283, 4.527786, 31.379225], [1.406437, 4.598081, 39.254517], [4.129942, 4.505296, 23.66395], [4.167283, 4.524188, 31.542003], [4.157232, 4.589788, 39.401665], [4.035703, 4.339103, 0.134196], [0.109664, 0.246088, 25.554772], [0.11301, 0.3599, 33.42993], [0.108971, 0.454475, 41.308389], [2.664993, 3.061364, 25.551504], [2.66399, 3.1369, 33.42993], [2.679138, 3.241038, 41.302723], [1.401743, 1.680079, 27.594514], [1.386717, 1.750785, 35.480634], [1.381281, 1.819324, 43.354448], [4.144376, 1.673287, 27.45107], [4.163717, 1.747188, 35.317856], [4.201441, 1.83641, 43.192345], [1.373321, 4.455762, 27.609834], [1.390283, 4.527786, 35.480634], [1.401504, 4.603503, 43.35588], [4.188362, 4.447743, 27.462964], [4.167283, 4.524188, 35.317856], [4.148648, 4.612733, 43.193877], [5.411008, 0.426723, 21.600501], [5.447058, 0.296617, 29.492164], [5.44099, 0.361073, 37.368561], [5.409835, 0.456605, 45.256526], [2.882179, 3.066455, 29.492325], [2.89001, 3.138073, 37.368561], [2.936847, 3.237448, 45.240233], [-0.01117, 0.468418, 23.585222], [0.0, 0.360487, 31.460614], [-0.005843, 0.271683, 39.321642], [2.776665, 3.249019, 23.590927], [2.777, 3.137487, 31.460614], [2.777533, 3.046277, 39.342593], [2.754083, 2.694985, 0.089109], [4.5e-05, 0.471363, 27.525756], [0.0, 0.360487, 35.399245], [-0.009642, 0.255825, 43.25339], [2.779999, 3.253149, 27.529461], [2.777, 3.137486, 35.399245], [2.776461, 3.022614, 43.308993], [2.771189, 0.573051, 25.575382], [2.778951, 0.359395, 33.42993], [2.75848, 0.145574, 41.300518], [5.563625, 3.350168, 25.532384], [5.552049, 3.136394, 33.42993], [5.551269, 2.934162, 41.29978], [2.767593, 0.450105, 21.790891], [2.778514, 0.512449, 29.503048], [2.775049, 0.361579, 37.368561], [2.767469, 0.155446, 45.225557], [0.002768, 3.289196, 29.494458], [0.001951, 3.138578, 37.368561], [-0.033058, 2.972745, 45.221053]]}}, "run_times": ["r²SCAN relaxation of a strained layer in the DFT code, 4 runs (20 atoms): 20 to 43 s each on 16 vCPUs (AMD EPYC, Intel Xeon).", "r²SCAN bands and permittivity of a strained layer in the DFT code, 2 runs (20 atoms): 57 to 118 s each on 16 vCPUs (AMD EPYC, Intel Xeon).", "r²SCAN, HSE06, dielectric-dependent hybrid and spin–orbit levels of a strained layer in the DFT code, 2 runs (20 atoms): 158 to 188 s each on 16 vCPUs (AMD EPYC, Intel Xeon).", "r²SCAN relaxation of the superlattice (120 atoms): 879 s on 16 vCPUs (Intel Xeon)."]}